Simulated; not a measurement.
{"formula": "SrNiIn5", "space_group": "P4/mmm", "property": "optical response and colour of a metal", "method": {"name": "r²SCAN", "program": "dft", "known_error": "In our tests on 21 metals, its reflectance near 633 nm missed the measured one by 4 percentage points in the median, but by 19 to 28 in copper, TiN and AuAl₂, and in an earlier test by 38 in VN."}, "notes": ["The spectrum is that of independent particles, without local fields or spin–orbit coupling. The free electrons' damping isn't calculated, but taken as 0.1 eV. The transitions between bands are smeared by 0.1 eV, and their lifetimes, which would smooth peaks and dips, are left out.", "A reflectance is a flat surface's at normal incidence, and the colour is that of its mirror reflection in daylight. They and ε are means over polarisations. The film is free-standing and has that mean ε, and the sunlight is AM1.5G. The sphere is far smaller than the wavelength, and a value for a range is a mean over photon energy.", "The lowest plasmon is taken as the first energy at which ε₁ rises through zero with an ε₂ under 2, or under 5 if that zero is sharp. The strongest peak of energy loss can lie far higher. Over 8 eV ε₁ often grazes zero, so the plasmon can be many eV wide, and another zero could have counted. Its energy hasn't been tested against measurement."], "structure": {"cell": {"a": 4.676, "c": 7.666}, "sites": [["Sr", "1a", 0, 0, 0], ["Ni", "1b", 0, 0, 0.5], ["In", "1c", 0.5, 0.5, 0], ["In", "4i", 0, 0.5, 0.3109]], "relaxed_in": "r²SCAN", "starting_structure": "a calculated one from the Alexandria database"}, "values": {"unscreened_plasma_energy_of_free_electrons_eV": 5.42, "least_unscreened_plasma_energy_over_polarisations_eV": 4.78, "polarisation_of_plasmon_and_onset": "across c", "lowest_plasmon_eV": 11.57, "interband_onset_eV": null, "reflectance_percent": {"450 nm": 70, "550 nm": 71, "633 nm": 70, "650 nm": 69}, "permittivity_at_633_nm": {"ε1": -15, "ε2": 27}, "interband_ε2": {"0.5 eV": 57, "0.75 eV": 48, "1 eV": 54, "1.25 eV": 46, "1.5 eV": 33, "2 eV": 26, "3 eV": 9.9, "5 eV": 4.3}, "plasmonic_quality_−ε1/ε2_at_633_nm": 0.54, "colour_CIELAB": {"L*": 87, "a*": -1, "b*": 1, "C*": 1}, "sunlight_absorbed_by_an_opaque_piece_percent": 29, "daylight_through_a_10_nm_film_percent": 17, "width_of_hyperbolic_range_eV": 0.0, "absorption_of_a_small_sphere_in_water_um2_per_um3": {"400 to 700 nm": 13, "700 to 1350 nm": 3.4}, "mean_interband_ε2_from_800_to_2500_nm": 47}, "ground_state": {"method": "r²SCAN", "program": "dft", "energy_above_hull_meV_per_atom": 63, "magnetic_order": "none"}, "notes_on_the_results": {"notes": ["The free electrons' plasma energy is 5.42 eV (5.7 across c and 4.8 along c). The plasmon is given for light polarised across c, where the crystal conducts best. With the transitions between bands, the lowest plasmon lies at 11.57 eV, where that polarisation's ε₁ rises through zero and ε₂, with the free electrons' part, is 0.38.", "For light polarised across c, the ε₂ of the transitions between bands is already over 1 at 0.3 eV, the lowest energy that is looked at, so no onset is given. A clear window, in which it stays under 1 just above the plasmon, is looked for only where the plasmon lies under 5 eV.", "The absorption of a small sphere of it in water has no strong, clear peak between 0.5 and 5 eV, but rises to 130 μm² per μm³ by 5 eV. The sphere's plasmon needs ε₁ near −3.5 and a small ε₂.", "From 0.77 eV to 1.07 eV, ε₁ is negative for one polarisation and positive for another. But to count as hyperbolic it has to be larger in size than ε₂ in both, and no such range is 0.05 eV wide. Within that stretch it comes nearest at 0.92 eV, where ε is −19 + 50i across c and 11 + 68i along c."]}, "run_times": {"this_property": ["r²SCAN single point with independent-particle optics (7 atoms, 384 k-points, 192-point k-mesh for the optics, 107 bands, k·p interpolation between the k-points): 50 s on 4 vCPUs (AMD EPYC)."]}}